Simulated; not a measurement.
{"formula": "LaScCu2Ga2", "space_group": "P-3m1", "property": "Bader charges", "method": {"name": "r²SCAN, with Bader's analysis of the density", "program": "our DFT code", "known_error": "In our tests on over 100 crystals, our DFT code's and VASP's mean charges of an element differed by 0.01 e in the median, and by about 0.3 e at most, in perchlorates, where our DFT code's match a calculation with all the electrons."}, "notes": ["A Bader charge is not an oxidation state: in a salt it's usually smaller, and in an alloy it also counts how the atoms share the space.", "Our own script averages the atoms' charges, and gives any maximum of the density on a bond between two like atoms of a non-metal or metalloid to those atoms.", "Electrons between the atoms, as in an electride, count as an atom's unless the density has a maximum there."], "values": {"mean_charges_e": {"La": 1.52, "Sc": 1.55, "Cu": -0.79, "Ga": -0.74}, "mean_basin_volumes_Å3": {"La": 24.1, "Sc": 11.0, "Cu": 18.8, "Ga": 21.5}}, "structure": {"cell": {"a": 4.305, "c": 7.202}, "sites": [["La", "1a", 0, 0, 0], ["Sc", "1b", 0, 0, 0.5], ["Cu", "2d", "1/3", "2/3", 0.3149], ["Ga", "2d", "1/3", "2/3", 0.7012]], "relaxed_in": "r²SCAN", "starting_structure": "a calculated one from the Alexandria database"}, "ground_state": {"method": "r²SCAN", "program": "our DFT code", "energy_above_hull_meV_per_atom": 0, "magnetic_order": "none"}, "run_times": {"this_property": ["Our DFT code, r²SCAN single point with Bader charges (6 atoms, 972 k-points): 26 s on 4 vCPUs (AMD EPYC)."]}}